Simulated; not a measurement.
{"formula": "CaLa8Rh4", "space_group": "C2/m", "property": "orbital make-up of the electronic states", "method": {"name": "r²SCAN, with Löwdin's projections of the states", "program": "our DFT code", "known_error": "In our tests on 61 crystals, our DFT code and VASP agreed within 0.05 eV on a centre and 1 point on a share nine times in ten, but another choice of orbitals often changes a share by 10 to 60% of itself, and typically moves a centre by 0.1 eV, or by 0.3 for an early metal's d and 0.7 for a metal's p."}, "notes": ["Our DFT code projects the states on free atoms' orbitals, made orthogonal by Löwdin's method, and our own script averages over energy, so counts and shares are approximate.", "A shell's centre is the mean energy of the middle 80% of its filled states, over all its element's atoms, and its marks are the means around their 10% and 90% points. Its count includes its share of the bonds, so a formally empty shell has one too.", "Energies are from the Fermi level, and states are counted down to −12 eV, or −17 for La 5d. A shell may have gaps between its marks, so its centre is a mean and needn't be a level. Weight in a distant band can pull a mark far out, and the centre too.", "Densities of states are of both spins, and are converged to about 5%, except beside narrow peaks and in dips. Those at the Fermi level are averaged over about 0.1 eV, so beside a steep edge they take in its tail.", "The rest of the states lies in shells that aren't named, such as most elements' outer s, or in no orbital, as between the atoms. Most metals' empty p shells aren't projected on, so their neighbours' counts and shares take in part of that weight.", "The empty d shell of Ca is projected on for the shares, and not for the counts.", "The d shells of Ca and La are wide enough to take in part of the neighbours' states, so their weight in the filled states and at the Fermi level can be too high.", "The f shell of La is empty in the free atom, so its count is mixed in from other states, and its weight in the filled states and at the Fermi level depends much on the projection."], "structure": {"cell": {"a": 20.436, "b": 4.228, "c": 13.836, "beta": 131.76}, "sites": [["Ca", "2a", 0, 0, 0], ["La", "4i", 0.0417, 0, 0.7375], ["La", "4i", 0.2911, 0, 0.9285], ["La", "4i", 0.3356, 0, 0.6589], ["La", "4i", 0.3646, 0, 0.4086], ["Rh", "4i", 0.1456, 0, 0.4623], ["Rh", "4i", 0.3371, 0, 0.1771]], "relaxed_in": "r²SCAN", "starting_structure": "a calculated one from the Alexandria database"}, "values": {"filled_shells": {"La 5d": {"electrons_per_atom": 2.1, "centre_eV": -1.84, "lower_mark_eV": -3.4, "upper_mark_eV": -0.3}, "La 4f": {"electrons_per_atom": 0.2, "centre_eV": -2.26, "lower_mark_eV": -3.2, "upper_mark_eV": -0.3}, "Rh 4d": {"electrons_per_atom": 8.3, "centre_eV": -2.92, "lower_mark_eV": -3.5, "upper_mark_eV": -2.4}}, "states_at_the_fermi_level_per_eV_per_atom": 0.81, "mean_states_per_eV_per_atom_in_ranges_from_the_fermi_level": {"−1.5 to 0 eV": 0.62, "−0.3 to 0 eV": 0.79, "0 to 0.3 eV": 1.03, "0 to 1.5 eV": 1.61}, "shares_at_the_fermi_level_percent": {"La 5d": 64, "La 4f": 6, "Ca 3d": 6, "Rh 4d": 5, "the rest": 20}, "states_at_the_fermi_level_per_eV_per_atom_of_its_element": {"Ca 3d": 0.61, "La 5d": 0.84, "La 4f": 0.078, "Rh 4d": 0.12}}, "ground_state": {"method": "r²SCAN", "program": "our DFT code", "energy_above_hull_meV_per_atom": 26, "magnetic_order": "none"}, "notes_on_the_results": {"notes": ["Within 1.5 eV of the Fermi level the density of states, per eV and atom and averaged over about 0.1 eV, is highest (2.09) at +1.30 eV. Within 1.5 eV of the Fermi level it is lowest (0.47) at the lower end of that range."]}, "run_times": {"this_property": ["Our DFT code, r²SCAN single point with density of states, 2 runs (13 atoms, 9×9×9 k-mesh, 16×16×16 k-mesh for the density of states): 6.3 to 6.4 min each on 16 vCPUs (AMD EPYC).", "Of these, the runs added for the analysis of the shells (methods run: r²SCAN) used 1.7 vCPU-hours.", "Of these, the runs added for the analysis of the Fermi level (methods run: r²SCAN) used 1.7 vCPU-hours.", "A calculation may also rest on runs that weren't added for it."]}}